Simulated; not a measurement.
{"material": "amorphous Al₁O₁.₀₉N₀.₂₇ on 4H-SiC", "family": "amorphous insulators on GaN and silicon carbide", "design": {"channel": "4H-SiC", "host": "Al", "guest": "Al", "share": 0.4, "nitrogen": 0.2}, "what": "one periodic stack of amorphous Al₁O₁.₀₉N₀.₂₇ and 4H-SiC(0001), with two interfaces", "formula": "Al50C120H24N16O63Si120", "method": "Quenched from the melt with the learned potential PET-MAD, and partly relaxed in r²SCAN with the channel's inner planes held. The barriers use this stack's line-up, HSE06 edges for the channel, and dielectric-dependent PBE0 edges for the vibrating glass. The channel is two mirrored halves, whose backs are capped with hydrogen and face each other across a gap.", "check_against_measurements": {"summary": "Barriers for holes were compared with 18 photoemission values from three groups, mostly of simple oxides on GaN. A change of insulator within one group's values was 0.63 eV off, against 1.03 eV for predicting no change, but among the metal oxides alone it was hardly better than predicting no change. Barriers for electrons failed the same check (1.6 eV off, no better than no change), and oxynitrides, the interface's own dipole and the other properties are unchecked.", "properties": {"barrier for holes": {"bar": "missed, with an error in a change of 0.63 eV, where 0.5 was allowed and predicting no change gives 1.03", "least_change_taken_as_resolved": "0.65 eV"}}, "failed": {"barrier for electrons": "an error in a change of 1.63 eV, against a bar of 0.50 and 1.60 for predicting no change"}}, "known_limit": "Against 12 measured cases on GaN and SiC, ten of this method's conduction edges were within about 0.8 eV, as often high as low. MgO's was about 3 eV too low, and that of an oxide of Al and Ti 1.5 eV too high. So a change in the barrier for electrons between insulators was no better than predicting none.", "caveats": ["By our own rule, a cell is partly crystallised if its cations' strongest Bragg peak is over half a perfect crystal's. Glassy ones have 0.15 to 0.4 of it, and some lie between.", "The hybrid's gaps of these glasses can miss those of real films by about 2 eV either way. Silica's is 9.9 eV against a measured 8.9 (Afanas'ev and Stesmans, 2000), and MgO's barriers on GaN are 2.3 eV for holes and 0.1 for electrons, against a measured 1.2 and 2.8 (Supardan and colleagues, 2019)."], "against_photoemission": "This very pair wasn't compared. In the check's Al₂O₃ on 4H-SiC, the insulator's conduction edge over the channel's valence edge is 0.82 eV below one group's measured value, and the barrier for holes is 0.71 eV above one group's measured value. Nitrogen moves the valence edge, and this design may miss by another amount.", "quench_ps": 13.8, "partly_crystallised": false, "strongest_bragg_peak_of_the_cations": 0.255, "barriers_ev": {"electrons": -0.061, "holes": 2.851}, "r2scan_gap_at_one_k_point_ev": 2.586, "largest_force_left_ev_angstrom": 0.098, "structure_from_learned_potential": {"lattice_angstrom": [[9.228, 5.328, 0.0], [-9.228, 5.328, 0.0], [0.0, 0.0, 44.811]], "sites_fractional": [["Si", 0.0037, 0.5068, 0.6101], ["Si", 0.1705, 0.8374, 0.612], ["Si", 0.9988, 0.9945, 0.6139], ["Si", 0.164, 0.333, 0.6106], ["Si", 0.3343, 0.6667, 0.6124], ["Si", 0.3379, 0.1699, 0.6124], ["Si", 0.4978, 0.4978, 0.6101], ["Si", 0.6676, 0.8357, 0.6144], ["Si", 0.5047, 0.0035, 0.6151], ["Si", 0.6686, 0.3394, 0.6113], ["Si", 0.8361, 0.6664, 0.6106], ["Si", 0.8374, 0.1719, 0.6107], ["C", 0.1716, 0.6715, 0.5969], ["C", 0.339, 0.0038, 0.5985], ["C", 0.1664, 0.1652, 0.5993], ["C", 0.3321, 0.4996, 0.5971], ["C", 0.5028, 0.8362, 0.5993], ["C", 0.5013, 0.3342, 0.5967], ["C", 0.6672, 0.6688, 0.5989], ["C", 0.8345, 0.0008, 0.5992], ["C", 0.6677, 0.1693, 0.5988], ["C", 0.8339, 0.5009, 0.5963], ["C", 0.0017, 0.8338, 0.5971], ["C", 0.0014, 0.336, 0.5964], ["Si", 0.1678, 0.6679, 0.5554], ["Si", 0.3348, 0.0004, 0.5561], ["Si", 0.1663, 0.1657, 0.5561], ["Si", 0.3327, 0.5001, 0.5552], ["Si", 0.5004, 0.8343, 0.5564], ["Si", 0.5, 0.333, 0.5551], ["Si", 0.6667, 0.6677, 0.5559], ["Si", 0.8333, 0.9995, 0.5562], ["Si", 0.666, 0.1666, 0.5559], ["Si", 0.8333, 0.5001, 0.5549], ["Si", 0.0006, 0.8336, 0.5555], ["Si", 0.0003, 0.3338, 0.5549], ["C", 0.1667, 0.5, 0.5414], ["C", 0.3333, 0.8333, 0.5414], ["C", 0.1667, 1.0, 0.5414], ["C", 0.3333, 0.3333, 0.5414], ["C", 0.5, 0.6667, 0.5414], ["C", 0.5, 0.1667, 0.5414], ["C", 0.6667, 0.5, 0.5414], ["C", 0.8333, 0.8333, 0.5414], ["C", 0.6667, 1.0, 0.5414], ["C", 0.8333, 0.3333, 0.5414], ["C", 0.0, 0.6667, 0.5414], ["C", 0.0, 0.1667, 0.5414], ["Si", 0.1667, 0.5, 0.4992], ["Si", 0.3333, 0.8333, 0.4992], ["Si", 0.1667, 1.0, 0.4992], ["Si", 0.3333, 0.3333, 0.4992], ["Si", 0.5, 0.6667, 0.4992], ["Si", 0.5, 0.1667, 0.4992], ["Si", 0.6667, 0.5, 0.4992], ["Si", 0.8333, 0.8333, 0.4992], ["Si", 0.6667, 1.0, 0.4992], ["Si", 0.8333, 0.3333, 0.4992], ["Si", 0.0, 0.6667, 0.4992], ["Si", 0.0, 0.1667, 0.4992], ["C", 0.1667, 0.6667, 0.4851], ["C", 0.3333, 0.0, 0.4851], ["C", 0.1667, 0.1667, 0.4851], ["C", 0.3333, 0.5, 0.4851], ["C", 0.5, 0.8333, 0.4851], ["C", 0.5, 0.3333, 0.4851], ["C", 0.6667, 0.6667, 0.4851], ["C", 0.8333, 0.0, 0.4851], ["C", 0.6667, 0.1667, 0.4851], ["C", 0.8333, 0.5, 0.4851], ["C", 0.0, 0.8333, 0.4851], ["C", 0.0, 0.3333, 0.4851], ["Si", 0.1667, 0.6667, 0.443], ["Si", 0.3333, 0.0, 0.443], ["Si", 0.1667, 0.1667, 0.443], ["Si", 0.3333, 0.5, 0.443], ["Si", 0.5, 0.8333, 0.443], ["Si", 0.5, 0.3333, 0.443], ["Si", 0.6667, 0.6667, 0.443], ["Si", 0.8333, 0.0, 0.443], ["Si", 0.6667, 0.1667, 0.443], ["Si", 0.8333, 0.5, 0.443], ["Si", 0.0, 0.8333, 0.443], ["Si", 0.0, 0.3333, 0.443], ["C", 1.0, 0.5, 0.4291], ["C", 0.1667, 0.8333, 0.4291], ["C", 0.0, 0.0, 0.4291], ["C", 0.1667, 0.3333, 0.4291], ["C", 0.3333, 0.6667, 0.4291], ["C", 0.3333, 0.1667, 0.4291], ["C", 0.5, 0.5, 0.4291], ["C", 0.6667, 0.8333, 0.4291], ["C", 0.5, 1.0, 0.4291], ["C", 0.6667, 0.3333, 0.4291], ["C", 0.8333, 0.6667, 0.4291], ["C", 0.8333, 0.1667, 0.4291], ["Si", 1.0, 0.5, 0.3868], ["Si", 0.1667, 0.8333, 0.3868], ["Si", 0.0, 0.0, 0.3868], ["Si", 0.1667, 0.3333, 0.3868], ["Si", 0.3333, 0.6667, 0.3868], ["Si", 0.3333, 0.1667, 0.3868], ["Si", 0.5, 0.5, 0.3868], ["Si", 0.6667, 0.8333, 0.3868], ["Si", 0.5, 1.0, 0.3868], ["Si", 0.6667, 0.3333, 0.3868], ["Si", 0.8333, 0.6667, 0.3868], ["Si", 0.8333, 0.1667, 0.3868], ["C", 0.1667, 0.6667, 0.3727], ["C", 0.3333, 0.0, 0.3727], ["C", 0.1667, 0.1667, 0.3727], ["C", 0.3333, 0.5, 0.3727], ["C", 0.5, 0.8333, 0.3727], ["C", 0.5, 0.3333, 0.3727], ["C", 0.6667, 0.6667, 0.3727], ["C", 0.8333, 0.0, 0.3727], ["C", 0.6667, 0.1667, 0.3727], ["C", 0.8333, 0.5, 0.3727], ["C", 0.0, 0.8333, 0.3727], ["C", 0.0, 0.3333, 0.3727], ["H", 0.1667, 0.6667, 0.3488], ["H", 0.3333, 0.0, 0.3488], ["H", 0.1667, 0.1667, 0.3488], ["H", 0.3333, 0.5, 0.3488], ["H", 0.5, 0.8333, 0.3488], ["H", 0.5, 0.3333, 0.3488], ["H", 0.6667, 0.6667, 0.3488], ["H", 0.8333, 0.0, 0.3488], ["H", 0.6667, 0.1667, 0.3488], ["H", 0.8333, 0.5, 0.3488], ["H", 0.0, 0.8333, 0.3488], ["H", 0.0, 0.3333, 0.3488], ["Si", 0.9975, 0.4987, 0.9981], ["Si", 0.1668, 0.838, 0.999], ["Si", 0.0027, 0.0036, 0.0003], ["Si", 0.1722, 0.345, 0.9983], ["Si", 0.3365, 0.6768, 0.9976], ["Si", 0.3325, 0.171, 0.0017], ["Si", 0.5048, 0.51, 0.001], ["Si", 0.669, 0.8448, 0.0018], ["Si", 0.5001, 0.0097, 0.0007], ["Si", 0.6622, 0.3363, 0.9987], ["Si", 0.8337, 0.6696, 0.0007], ["Si", 0.8388, 0.1712, 0.0002], ["C", 0.1658, 0.6693, 0.0121], ["C", 0.3333, 0.0045, 0.0148], ["C", 0.1668, 0.1741, 0.0132], ["C", 0.336, 0.5079, 0.0131], ["C", 0.4996, 0.8418, 0.0142], ["C", 0.4991, 0.3397, 0.0143], ["C", 0.6683, 0.6744, 0.015], ["C", 0.8384, 0.0062, 0.0148], ["C", 0.6705, 0.1726, 0.0132], ["C", 0.8322, 0.501, 0.0131], ["C", 0.0012, 0.8372, 0.0142], ["C", 0.0042, 0.3372, 0.0138], ["Si", 0.1664, 0.667, 0.055], ["Si", 0.3333, 0.0001, 0.0565], ["Si", 0.1663, 0.1684, 0.056], ["Si", 0.3333, 0.5013, 0.0558], ["Si", 0.4992, 0.8345, 0.0561], ["Si", 0.5002, 0.3347, 0.0563], ["Si", 0.6668, 0.6678, 0.0566], ["Si", 0.8345, 0.001, 0.0566], ["Si", 0.6676, 0.1678, 0.0559], ["Si", 0.8332, 0.4998, 0.0556], ["Si", 0.0002, 0.8339, 0.0561], ["Si", 0.0012, 0.3341, 0.0559], ["C", 0.1667, 0.5, 0.0701], ["C", 0.3333, 0.8333, 0.0701], ["C", 0.1667, 1.0, 0.0701], ["C", 0.3333, 0.3333, 0.0701], ["C", 0.5, 0.6667, 0.0701], ["C", 0.5, 0.1667, 0.0701], ["C", 0.6667, 0.5, 0.0701], ["C", 0.8333, 0.8333, 0.0701], ["C", 0.6667, 1.0, 0.0701], ["C", 0.8333, 0.3333, 0.0701], ["C", 0.0, 0.6667, 0.0701], ["C", 0.0, 0.1667, 0.0701], ["Si", 0.1667, 0.5, 0.1124], ["Si", 0.3333, 0.8333, 0.1124], ["Si", 0.1667, 1.0, 0.1124], ["Si", 0.3333, 0.3333, 0.1124], ["Si", 0.5, 0.6667, 0.1124], ["Si", 0.5, 0.1667, 0.1124], ["Si", 0.6667, 0.5, 0.1124], ["Si", 0.8333, 0.8333, 0.1124], ["Si", 0.6667, 1.0, 0.1124], ["Si", 0.8333, 0.3333, 0.1124], ["Si", 0.0, 0.6667, 0.1124], ["Si", 0.0, 0.1667, 0.1124], ["C", 0.1667, 0.6667, 0.1264], ["C", 0.3333, 0.0, 0.1264], ["C", 0.1667, 0.1667, 0.1264], ["C", 0.3333, 0.5, 0.1264], ["C", 0.5, 0.8333, 0.1264], ["C", 0.5, 0.3333, 0.1264], ["C", 0.6667, 0.6667, 0.1264], ["C", 0.8333, 0.0, 0.1264], ["C", 0.6667, 0.1667, 0.1264], ["C", 0.8333, 0.5, 0.1264], ["C", 0.0, 0.8333, 0.1264], ["C", 0.0, 0.3333, 0.1264], ["Si", 0.1667, 0.6667, 0.1686], ["Si", 0.3333, 0.0, 0.1686], ["Si", 0.1667, 0.1667, 0.1686], ["Si", 0.3333, 0.5, 0.1686], ["Si", 0.5, 0.8333, 0.1686], ["Si", 0.5, 0.3333, 0.1686], ["Si", 0.6667, 0.6667, 0.1686], ["Si", 0.8333, 0.0, 0.1686], ["Si", 0.6667, 0.1667, 0.1686], ["Si", 0.8333, 0.5, 0.1686], ["Si", 0.0, 0.8333, 0.1686], ["Si", 0.0, 0.3333, 0.1686], ["C", 1.0, 0.5, 0.1825], ["C", 0.1667, 0.8333, 0.1825], ["C", 0.0, 0.0, 0.1825], ["C", 0.1667, 0.3333, 0.1825], ["C", 0.3333, 0.6667, 0.1825], ["C", 0.3333, 0.1667, 0.1825], ["C", 0.5, 0.5, 0.1825], ["C", 0.6667, 0.8333, 0.1825], ["C", 0.5, 1.0, 0.1825], ["C", 0.6667, 0.3333, 0.1825], ["C", 0.8333, 0.6667, 0.1825], ["C", 0.8333, 0.1667, 0.1825], ["Si", 1.0, 0.5, 0.2248], ["Si", 0.1667, 0.8333, 0.2248], ["Si", 0.0, 0.0, 0.2248], ["Si", 0.1667, 0.3333, 0.2248], ["Si", 0.3333, 0.6667, 0.2248], ["Si", 0.3333, 0.1667, 0.2248], ["Si", 0.5, 0.5, 0.2248], ["Si", 0.6667, 0.8333, 0.2248], ["Si", 0.5, 1.0, 0.2248], ["Si", 0.6667, 0.3333, 0.2248], ["Si", 0.8333, 0.6667, 0.2248], ["Si", 0.8333, 0.1667, 0.2248], ["C", 0.1667, 0.6667, 0.2388], ["C", 0.3333, 0.0, 0.2388], ["C", 0.1667, 0.1667, 0.2388], ["C", 0.3333, 0.5, 0.2388], ["C", 0.5, 0.8333, 0.2388], ["C", 0.5, 0.3333, 0.2388], ["C", 0.6667, 0.6667, 0.2388], ["C", 0.8333, 0.0, 0.2388], ["C", 0.6667, 0.1667, 0.2388], ["C", 0.8333, 0.5, 0.2388], ["C", 0.0, 0.8333, 0.2388], ["C", 0.0, 0.3333, 0.2388], ["H", 0.1667, 0.6667, 0.2627], ["H", 0.3333, 0.0, 0.2627], ["H", 0.1667, 0.1667, 0.2627], ["H", 0.3333, 0.5, 0.2627], ["H", 0.5, 0.8333, 0.2627], ["H", 0.5, 0.3333, 0.2627], ["H", 0.6667, 0.6667, 0.2627], ["H", 0.8333, 0.0, 0.2627], ["H", 0.6667, 0.1667, 0.2627], ["H", 0.8333, 0.5, 0.2627], ["H", 0.0, 0.8333, 0.2627], ["H", 0.0, 0.3333, 0.2627], ["N", 0.0058, 0.5156, 0.6476], ["Al", 0.8074, 0.8391, 0.8362], ["O", 0.3558, 0.1764, 0.6491], ["Al", 0.337, 0.0197, 0.6691], ["O", 0.4419, 0.9023, 0.8113], ["O", 0.2968, 0.4677, 0.7438], ["O", 0.1648, 0.6556, 0.7462], ["O", 0.7117, 0.1232, 0.8039], ["Al", 0.6894, 0.703, 0.9497], ["O", 0.233, 0.9901, 0.7036], ["O", 0.6003, 0.2327, 0.9102], ["O", 0.3793, 0.4136, 0.8332], ["Al", 0.5997, 0.0826, 0.894], ["O", 0.4231, 0.6062, 0.7915], ["Al", 0.9011, 0.1408, 0.731], ["Al", 0.1462, 0.491, 0.732], ["O", 0.1527, 0.4768, 0.693], ["Al", 0.9876, 0.8091, 0.668], ["N", 0.8839, 0.8307, 0.7045], ["O", 0.7173, 0.7787, 0.87], ["O", 0.9067, 0.0179, 0.8204], ["N", 0.4675, 0.999, 0.746], ["O", 0.6296, 0.2735, 0.7612], ["O", 0.9684, 0.1601, 0.9159], ["O", 0.7956, 0.825, 0.921], ["Al", 0.0932, 0.1188, 0.8252], ["O", 0.6364, 0.496, 0.8018], ["Al", 0.4659, 0.8161, 0.6731], ["O", 0.9841, 0.4648, 0.9628], ["O", 0.8418, 0.3407, 0.6893], ["O", 0.6003, 0.1052, 0.856], ["Al", 0.4707, 0.5818, 0.7234], ["O", 0.6222, 0.3131, 0.9637], ["O", 0.3224, 0.1555, 0.9652], ["O", 0.659, 0.8385, 0.6519], ["O", 0.6988, 0.507, 0.6951], ["O", 0.5096, 0.2156, 0.6962], ["Al", 0.5131, 0.3644, 0.8289], ["Al", 0.7816, 0.2474, 0.8368], ["N", 0.5504, 0.7748, 0.7086], ["Al", 0.6721, 0.4009, 0.8895], ["O", 0.1545, 0.3414, 0.648], ["O", 0.8508, 0.4083, 0.8075], ["Al", 0.2906, 0.1407, 0.7899], ["Al", 0.6003, 0.6315, 0.785], ["Al", 0.9932, 0.3281, 0.9416], ["O", 0.8494, 0.1939, 0.6474], ["Al", 0.5601, 0.7676, 0.8874], ["O", 0.3163, 0.0905, 0.9153], ["Al", 0.0432, 0.6984, 0.7637], ["Al", 0.3168, 0.4816, 0.6667], ["N", 0.1895, 0.2476, 0.7931], ["Al", 0.9991, 0.3616, 0.6669], ["O", 0.2188, 0.427, 0.8784], ["Al", 0.4809, 0.7578, 0.8179], ["O", 0.9438, 0.8048, 0.8507], ["O", 0.1514, 0.993, 0.8113], ["Al", 0.7846, 0.6416, 0.7222], ["Al", 0.2269, 0.5797, 0.858], ["O", 0.1656, 0.8552, 0.9632], ["O", 0.0595, 0.7016, 0.8027], ["Al", 0.201, 0.0364, 0.8835], ["O", 0.2673, 0.9515, 0.8576], ["Al", 0.1941, 0.2698, 0.751], ["Al", 0.3627, 0.5357, 0.9443], ["Al", 0.2781, 0.4385, 0.8048], ["O", 0.1697, 0.5048, 0.8194], ["Al", 0.1588, 0.6753, 0.67], ["O", 0.8446, 0.6603, 0.6472], ["O", 0.1379, 0.1438, 0.8641], ["Al", 0.8585, 0.0043, 0.9409], ["Al", 0.7041, 0.1638, 0.6747], ["O", 0.8562, 0.5871, 0.7553], ["Al", 0.513, 0.8664, 0.9472], ["N", 0.5131, 0.0087, 0.6557], ["O", 0.1858, 0.3736, 0.9594], ["O", 0.5376, 0.4111, 0.8692], ["O", 0.9834, 0.9642, 0.65], ["Al", 0.106, 0.8239, 0.8346], ["Al", 0.6087, 0.9489, 0.7302], ["N", 0.174, 0.8466, 0.6504], ["O", 0.1212, 0.8729, 0.7499], ["Al", 0.7693, 0.9973, 0.7954], ["O", 0.4952, 0.0162, 0.9626], ["Al", 0.4099, 0.4906, 0.8708], ["O", 0.0578, 0.906, 0.906], ["O", 0.3356, 0.1992, 0.7519], ["N", 0.6772, 0.8633, 0.9636], ["O", 0.9333, 0.2454, 0.851], ["O", 0.9979, 0.6631, 0.6923], ["Al", 0.8766, 0.7743, 0.892], ["Al", 0.7445, 0.4367, 0.7799], ["Al", 0.431, 0.0242, 0.8369], ["O", 0.0588, 0.1134, 0.7309], ["O", 0.3108, 0.7983, 0.6958], ["N", 0.6712, 0.8022, 0.8065], ["O", 0.4124, 0.4429, 0.6963], ["Al", 0.039, 0.2659, 0.8824], ["O", 0.4702, 0.5881, 0.9086], ["Al", 0.0678, 0.9572, 0.7215], ["O", 0.8159, 0.6659, 0.965], ["Al", 0.2738, 0.8649, 0.7287], ["Al", 0.53, 0.3756, 0.6751], ["N", 0.3598, 0.6906, 0.9595], ["Al", 0.746, 0.8794, 0.6884], ["Al", 0.4751, 0.1726, 0.9432], ["O", 0.6233, 0.6117, 0.7463], ["O", 0.9931, 0.4021, 0.9053], ["O", 0.7661, 0.0102, 0.7567], ["N", 0.0845, 0.6312, 0.858], ["Al", 0.1584, 0.9872, 0.942], ["O", 0.4744, 0.4747, 0.6464], ["N", 0.5686, 0.9178, 0.9085], ["Al", 0.5535, 0.1008, 0.7837], ["O", 0.8604, 0.1666, 0.9633], ["O", 0.6693, 0.3581, 0.6484], ["Al", 0.0236, 0.539, 0.8209], ["O", 0.515, 0.5349, 0.9631], ["Al", 0.8444, 0.5026, 0.6719], ["Al", 0.9462, 0.5142, 0.8848], ["O", 0.0112, 0.0076, 0.9624], ["N", 0.7569, 0.0587, 0.7017], ["O", 0.8255, 0.58, 0.8986], ["N", 0.4265, 0.6814, 0.8561], ["N", 0.459, 0.1783, 0.812], ["O", 0.7852, 0.3792, 0.864], ["N", 0.3329, 0.6562, 0.651], ["Al", 0.4808, 0.1826, 0.734], ["O", 0.0211, 0.3159, 0.7455]]}, "structure_after_r2scan": {"lattice_angstrom": [[9.228, 5.328, 0.0], [-9.228, 5.328, 0.0], [0.0, 0.0, 44.811]], "sites_fractional": [["Si", 0.0013, 0.5022, 0.61], ["Si", 0.1686, 0.8341, 0.612], ["Si", 0.9963, 0.99, 0.6139], ["Si", 0.1625, 0.329, 0.6101], ["Si", 0.3318, 0.662, 0.6121], ["Si", 0.336, 0.1669, 0.612], ["Si", 0.4961, 0.4944, 0.6099], ["Si", 0.6655, 0.8314, 0.614], ["Si", 0.5029, 0.9994, 0.615], ["Si", 0.6665, 0.336, 0.6109], ["Si", 0.834, 0.6624, 0.6104], ["Si", 0.8362, 0.1678, 0.6104], ["C", 0.1694, 0.668, 0.597], ["C", 0.3373, 0.0007, 0.5986], ["C", 0.1645, 0.1614, 0.5992], ["C", 0.3308, 0.4964, 0.5968], ["C", 0.5006, 0.8324, 0.5993], ["C", 0.4996, 0.3312, 0.5965], ["C", 0.6657, 0.6654, 0.5989], ["C", 0.8327, 0.9973, 0.5991], ["C", 0.6664, 0.1661, 0.5989], ["C", 0.8323, 0.4976, 0.5961], ["C", 1.0, 0.8303, 0.5971], ["C", 0.9998, 0.3326, 0.5962], ["Si", 0.1675, 0.6674, 0.5554], ["Si", 0.3346, 1.0, 0.5561], ["Si", 0.1659, 0.165, 0.556], ["Si", 0.3325, 0.4995, 0.5551], ["Si", 0.5, 0.8336, 0.5563], ["Si", 0.4998, 0.3326, 0.555], ["Si", 0.6665, 0.667, 0.5558], ["Si", 0.8331, 0.9989, 0.5561], ["Si", 0.6658, 0.1661, 0.5559], ["Si", 0.8331, 0.4996, 0.5548], ["Si", 0.0003, 0.8329, 0.5554], ["Si", 0.0, 0.3333, 0.5548], ["C", 0.1667, 0.5, 0.5414], ["C", 0.3333, 0.8333, 0.5414], ["C", 0.1667, 1.0, 0.5414], ["C", 0.3333, 0.3333, 0.5414], ["C", 0.5, 0.6667, 0.5414], ["C", 0.5, 0.1667, 0.5414], ["C", 0.6667, 0.5, 0.5414], ["C", 0.8333, 0.8333, 0.5414], ["C", 0.6667, 1.0, 0.5414], ["C", 0.8333, 0.3333, 0.5414], ["C", 0.0, 0.6667, 0.5414], ["C", 0.0, 0.1667, 0.5414], ["Si", 0.1667, 0.5, 0.4992], ["Si", 0.3333, 0.8333, 0.4992], ["Si", 0.1667, 1.0, 0.4992], ["Si", 0.3333, 0.3333, 0.4992], ["Si", 0.5, 0.6667, 0.4992], ["Si", 0.5, 0.1667, 0.4992], ["Si", 0.6667, 0.5, 0.4992], ["Si", 0.8333, 0.8333, 0.4992], ["Si", 0.6667, 1.0, 0.4992], ["Si", 0.8333, 0.3333, 0.4992], ["Si", 0.0, 0.6667, 0.4992], ["Si", 0.0, 0.1667, 0.4992], ["C", 0.1667, 0.6667, 0.4851], ["C", 0.3333, 0.0, 0.4851], ["C", 0.1667, 0.1667, 0.4851], ["C", 0.3333, 0.5, 0.4851], ["C", 0.5, 0.8333, 0.4851], ["C", 0.5, 0.3333, 0.4851], ["C", 0.6667, 0.6667, 0.4851], ["C", 0.8333, 0.0, 0.4851], ["C", 0.6667, 0.1667, 0.4851], ["C", 0.8333, 0.5, 0.4851], ["C", 0.0, 0.8333, 0.4851], ["C", 0.0, 0.3333, 0.4851], ["Si", 0.1667, 0.6667, 0.443], ["Si", 0.3333, 0.0, 0.443], ["Si", 0.1667, 0.1667, 0.443], ["Si", 0.3333, 0.5, 0.443], ["Si", 0.5, 0.8333, 0.443], ["Si", 0.5, 0.3333, 0.443], ["Si", 0.6667, 0.6667, 0.443], ["Si", 0.8333, 0.0, 0.443], ["Si", 0.6667, 0.1667, 0.443], ["Si", 0.8333, 0.5, 0.443], ["Si", 0.0, 0.8333, 0.443], ["Si", 0.0, 0.3333, 0.443], ["C", 1.0, 0.5, 0.4291], ["C", 0.1667, 0.8333, 0.4291], ["C", 0.0, 0.0, 0.4291], ["C", 0.1667, 0.3333, 0.4291], ["C", 0.3333, 0.6667, 0.4291], ["C", 0.3333, 0.1667, 0.4291], ["C", 0.5, 0.5, 0.4291], ["C", 0.6667, 0.8333, 0.4291], ["C", 0.5, 1.0, 0.4291], ["C", 0.6667, 0.3333, 0.4291], ["C", 0.8333, 0.6667, 0.4291], ["C", 0.8333, 0.1667, 0.4291], ["Si", 1.0, 0.5, 0.3868], ["Si", 0.1667, 0.8333, 0.3868], ["Si", 0.0, 0.0, 0.3868], ["Si", 0.1667, 0.3333, 0.3868], ["Si", 0.3333, 0.6667, 0.3868], ["Si", 0.3333, 0.1667, 0.3868], ["Si", 0.5, 0.5, 0.3868], ["Si", 0.6667, 0.8333, 0.3868], ["Si", 0.5, 1.0, 0.3868], ["Si", 0.6667, 0.3333, 0.3868], ["Si", 0.8333, 0.6667, 0.3868], ["Si", 0.8333, 0.1667, 0.3868], ["C", 0.1667, 0.6667, 0.3727], ["C", 0.3333, 0.0, 0.3727], ["C", 0.1667, 0.1667, 0.3727], ["C", 0.3333, 0.5, 0.3727], ["C", 0.5, 0.8333, 0.3727], ["C", 0.5, 0.3333, 0.3727], ["C", 0.6667, 0.6667, 0.3727], ["C", 0.8333, 0.0, 0.3727], ["C", 0.6667, 0.1667, 0.3727], ["C", 0.8333, 0.5, 0.3727], ["C", 0.0, 0.8333, 0.3727], ["C", 0.0, 0.3333, 0.3727], ["H", 0.1667, 0.6667, 0.3488], ["H", 0.3333, 0.0, 0.3488], ["H", 0.1667, 0.1667, 0.3488], ["H", 0.3333, 0.5, 0.3488], ["H", 0.5, 0.8333, 0.3488], ["H", 0.5, 0.3333, 0.3488], ["H", 0.6667, 0.6667, 0.3488], ["H", 0.8333, 0.0, 0.3488], ["H", 0.6667, 0.1667, 0.3488], ["H", 0.8333, 0.5, 0.3488], ["H", 0.0, 0.8333, 0.3488], ["H", 0.0, 0.3333, 0.3488], ["Si", 0.9961, 0.4951, 0.998], ["Si", 0.1652, 0.8337, 0.9992], ["Si", 0.0012, 0.9992, 0.0003], ["Si", 0.1697, 0.3396, 0.9987], ["Si", 0.3341, 0.6716, 0.9976], ["Si", 0.3307, 0.1668, 0.0014], ["Si", 0.5031, 0.5052, 0.0012], ["Si", 0.6677, 0.8412, 0.0018], ["Si", 0.4984, 0.0051, 0.0008], ["Si", 0.6602, 0.3317, 0.9985], ["Si", 0.8329, 0.6657, 0.0008], ["Si", 0.8371, 0.1673, 0.0004], ["C", 0.1644, 0.6656, 0.0121], ["C", 0.3322, 0.0011, 0.0147], ["C", 0.1653, 0.1699, 0.0131], ["C", 0.3343, 0.5035, 0.0131], ["C", 0.4981, 0.8376, 0.0141], ["C", 0.4976, 0.3358, 0.0142], ["C", 0.6672, 0.6708, 0.0149], ["C", 0.8371, 0.0027, 0.0148], ["C", 0.6689, 0.1688, 0.0132], ["C", 0.8308, 0.4972, 0.0129], ["C", 0.9999, 0.8336, 0.0142], ["C", 0.0025, 0.3339, 0.0139], ["Si", 0.1661, 0.6663, 0.0551], ["Si", 0.3331, 0.9996, 0.0564], ["Si", 0.1661, 0.1676, 0.056], ["Si", 0.3329, 0.5004, 0.0558], ["Si", 0.4989, 0.8339, 0.0562], ["Si", 0.4997, 0.334, 0.0562], ["Si", 0.6666, 0.6673, 0.0565], ["Si", 0.8344, 0.0005, 0.0566], ["Si", 0.6674, 0.1672, 0.0558], ["Si", 0.8329, 0.499, 0.0555], ["Si", 0.9999, 0.8332, 0.0562], ["Si", 0.0009, 0.3334, 0.056], ["C", 0.1667, 0.5, 0.0701], ["C", 0.3333, 0.8333, 0.0701], ["C", 0.1667, 1.0, 0.0701], ["C", 0.3333, 0.3333, 0.0701], ["C", 0.5, 0.6667, 0.0701], ["C", 0.5, 0.1667, 0.0701], ["C", 0.6667, 0.5, 0.0701], ["C", 0.8333, 0.8333, 0.0701], ["C", 0.6667, 1.0, 0.0701], ["C", 0.8333, 0.3333, 0.0701], ["C", 0.0, 0.6667, 0.0701], ["C", 0.0, 0.1667, 0.0701], ["Si", 0.1667, 0.5, 0.1124], ["Si", 0.3333, 0.8333, 0.1124], ["Si", 0.1667, 1.0, 0.1124], ["Si", 0.3333, 0.3333, 0.1124], ["Si", 0.5, 0.6667, 0.1124], ["Si", 0.5, 0.1667, 0.1124], ["Si", 0.6667, 0.5, 0.1124], ["Si", 0.8333, 0.8333, 0.1124], ["Si", 0.6667, 1.0, 0.1124], ["Si", 0.8333, 0.3333, 0.1124], ["Si", 0.0, 0.6667, 0.1124], ["Si", 0.0, 0.1667, 0.1124], ["C", 0.1667, 0.6667, 0.1264], ["C", 0.3333, 0.0, 0.1264], ["C", 0.1667, 0.1667, 0.1264], ["C", 0.3333, 0.5, 0.1264], ["C", 0.5, 0.8333, 0.1264], ["C", 0.5, 0.3333, 0.1264], ["C", 0.6667, 0.6667, 0.1264], ["C", 0.8333, 0.0, 0.1264], ["C", 0.6667, 0.1667, 0.1264], ["C", 0.8333, 0.5, 0.1264], ["C", 0.0, 0.8333, 0.1264], ["C", 0.0, 0.3333, 0.1264], ["Si", 0.1667, 0.6667, 0.1686], ["Si", 0.3333, 0.0, 0.1686], ["Si", 0.1667, 0.1667, 0.1686], ["Si", 0.3333, 0.5, 0.1686], ["Si", 0.5, 0.8333, 0.1686], ["Si", 0.5, 0.3333, 0.1686], ["Si", 0.6667, 0.6667, 0.1686], ["Si", 0.8333, 0.0, 0.1686], ["Si", 0.6667, 0.1667, 0.1686], ["Si", 0.8333, 0.5, 0.1686], ["Si", 0.0, 0.8333, 0.1686], ["Si", 0.0, 0.3333, 0.1686], ["C", 1.0, 0.5, 0.1825], ["C", 0.1667, 0.8333, 0.1825], ["C", 0.0, 0.0, 0.1825], ["C", 0.1667, 0.3333, 0.1825], ["C", 0.3333, 0.6667, 0.1825], ["C", 0.3333, 0.1667, 0.1825], ["C", 0.5, 0.5, 0.1825], ["C", 0.6667, 0.8333, 0.1825], ["C", 0.5, 1.0, 0.1825], ["C", 0.6667, 0.3333, 0.1825], ["C", 0.8333, 0.6667, 0.1825], ["C", 0.8333, 0.1667, 0.1825], ["Si", 1.0, 0.5, 0.2248], ["Si", 0.1667, 0.8333, 0.2248], ["Si", 0.0, 0.0, 0.2248], ["Si", 0.1667, 0.3333, 0.2248], ["Si", 0.3333, 0.6667, 0.2248], ["Si", 0.3333, 0.1667, 0.2248], ["Si", 0.5, 0.5, 0.2248], ["Si", 0.6667, 0.8333, 0.2248], ["Si", 0.5, 1.0, 0.2248], ["Si", 0.6667, 0.3333, 0.2248], ["Si", 0.8333, 0.6667, 0.2248], ["Si", 0.8333, 0.1667, 0.2248], ["C", 0.1667, 0.6667, 0.2388], ["C", 0.3333, 0.0, 0.2388], ["C", 0.1667, 0.1667, 0.2388], ["C", 0.3333, 0.5, 0.2388], ["C", 0.5, 0.8333, 0.2388], ["C", 0.5, 0.3333, 0.2388], ["C", 0.6667, 0.6667, 0.2388], ["C", 0.8333, 0.0, 0.2388], ["C", 0.6667, 0.1667, 0.2388], ["C", 0.8333, 0.5, 0.2388], ["C", 0.0, 0.8333, 0.2388], ["C", 0.0, 0.3333, 0.2388], ["H", 0.1667, 0.6667, 0.2627], ["H", 0.3333, 0.0, 0.2627], ["H", 0.1667, 0.1667, 0.2627], ["H", 0.3333, 0.5, 0.2627], ["H", 0.5, 0.8333, 0.2627], ["H", 0.5, 0.3333, 0.2627], ["H", 0.6667, 0.6667, 0.2627], ["H", 0.8333, 0.0, 0.2627], ["H", 0.6667, 0.1667, 0.2627], ["H", 0.8333, 0.5, 0.2627], ["H", 0.0, 0.8333, 0.2627], ["H", 0.0, 0.3333, 0.2627], ["N", 0.0018, 0.5075, 0.6476], ["Al", 0.7955, 0.8182, 0.8362], ["O", 0.3547, 0.1738, 0.6488], ["Al", 0.3377, 0.0195, 0.6696], ["O", 0.4273, 0.8763, 0.8116], ["O", 0.2892, 0.4481, 0.7434], ["O", 0.156, 0.6352, 0.7462], ["O", 0.699, 0.103, 0.8041], ["Al", 0.6874, 0.696, 0.9504], ["O", 0.2264, 0.9766, 0.7038], ["O", 0.5911, 0.2157, 0.9102], ["O", 0.3669, 0.3909, 0.8334], ["Al", 0.5875, 0.0645, 0.894], ["O", 0.4097, 0.5815, 0.7919], ["Al", 0.8937, 0.1221, 0.7315], ["Al", 0.1388, 0.4722, 0.7318], ["O", 0.1481, 0.4614, 0.6929], ["Al", 0.9852, 0.8011, 0.6677], ["N", 0.877, 0.8167, 0.7046], ["O", 0.7057, 0.7594, 0.8701], ["O", 0.8961, 0.996, 0.8199], ["N", 0.4603, 0.9839, 0.7456], ["O", 0.6216, 0.2583, 0.7604], ["O", 0.9622, 0.1461, 0.9161], ["O", 0.7893, 0.8134, 0.9209], ["Al", 0.0826, 0.0952, 0.8252], ["O", 0.6225, 0.4732, 0.8013], ["Al", 0.4607, 0.8062, 0.6727], ["O", 0.9835, 0.46, 0.9628], ["O", 0.8353, 0.3283, 0.6887], ["O", 0.587, 0.0869, 0.856], ["Al", 0.463, 0.5659, 0.7231], ["O", 0.6186, 0.3047, 0.9634], ["O", 0.3195, 0.1494, 0.9648], ["O", 0.6539, 0.8309, 0.6516], ["O", 0.6921, 0.4939, 0.6949], ["O", 0.4944, 0.2011, 0.6957], ["Al", 0.5002, 0.3417, 0.829], ["Al", 0.7673, 0.2268, 0.8371], ["N", 0.5441, 0.7597, 0.708], ["Al", 0.6613, 0.3842, 0.8897], ["O", 0.1514, 0.3348, 0.6474], ["O", 0.8377, 0.3881, 0.8074], ["Al", 0.2783, 0.117, 0.7896], ["Al", 0.5873, 0.6102, 0.785], ["Al", 0.9896, 0.3206, 0.9423], ["O", 0.8491, 0.1854, 0.6472], ["Al", 0.5469, 0.7468, 0.8872], ["O", 0.3088, 0.0737, 0.9151], ["Al", 0.0355, 0.6785, 0.7635], ["Al", 0.3114, 0.4733, 0.6665], ["N", 0.1788, 0.225, 0.7929], ["Al", 0.9963, 0.3533, 0.6666], ["O", 0.2041, 0.4049, 0.8781], ["Al", 0.467, 0.7337, 0.8179], ["O", 0.9326, 0.7847, 0.8508], ["O", 0.1401, 0.9692, 0.8108], ["Al", 0.7776, 0.627, 0.7221], ["Al", 0.2144, 0.5593, 0.8582], ["O", 0.1638, 0.8472, 0.9634], ["O", 0.0496, 0.6805, 0.8025], ["Al", 0.1931, 0.0163, 0.8833], ["O", 0.2563, 0.9284, 0.8575], ["Al", 0.1865, 0.2515, 0.7512], ["Al", 0.3576, 0.5252, 0.9446], ["Al", 0.2642, 0.4144, 0.8054], ["O", 0.1551, 0.4801, 0.8198], ["Al", 0.1552, 0.6686, 0.6694], ["O", 0.8429, 0.6534, 0.647], ["O", 0.1313, 0.1199, 0.8633], ["Al", 0.8542, 0.994, 0.9411], ["Al", 0.7048, 0.1487, 0.6746], ["O", 0.8473, 0.5705, 0.7553], ["Al", 0.5086, 0.8562, 0.9473], ["N", 0.5106, 0.0015, 0.6559], ["O", 0.182, 0.3657, 0.9595], ["O", 0.5249, 0.3905, 0.8694], ["O", 0.9793, 0.9557, 0.6499], ["Al", 0.0944, 0.8007, 0.8349], ["Al", 0.6013, 0.9321, 0.7301], ["N", 0.1726, 0.842, 0.6505], ["O", 0.1139, 0.8537, 0.7498], ["Al", 0.7569, 0.9767, 0.7957], ["O", 0.4924, 0.0076, 0.9625], ["Al", 0.3957, 0.4683, 0.8709], ["O", 0.0496, 0.8877, 0.906], ["O", 0.3271, 0.181, 0.752], ["N", 0.6751, 0.8573, 0.9635], ["O", 0.9162, 0.222, 0.8517], ["O", 0.9931, 0.6531, 0.6919], ["Al", 0.867, 0.7589, 0.892], ["Al", 0.7345, 0.42, 0.7796], ["Al", 0.4188, 0.0008, 0.8363], ["O", 0.0503, 0.0946, 0.7314], ["O", 0.3051, 0.7837, 0.696], ["N", 0.6585, 0.7809, 0.8065], ["O", 0.4052, 0.4295, 0.6956], ["Al", 0.0226, 0.2518, 0.8832], ["O", 0.4555, 0.5674, 0.9084], ["Al", 0.0608, 0.9401, 0.7218], ["O", 0.8154, 0.661, 0.965], ["Al", 0.267, 0.8502, 0.7284], ["Al", 0.522, 0.3639, 0.6741], ["N", 0.3576, 0.6818, 0.9596], ["Al", 0.7405, 0.8651, 0.688], ["Al", 0.4707, 0.1603, 0.9437], ["O", 0.6143, 0.5951, 0.7462], ["O", 0.9803, 0.3856, 0.9056], ["O", 0.7558, 0.9918, 0.757], ["N", 0.0729, 0.612, 0.8577], ["Al", 0.1517, 0.9746, 0.9418], ["O", 0.4705, 0.4698, 0.6461], ["N", 0.555, 0.8983, 0.9079], ["Al", 0.547, 0.0878, 0.7829], ["O", 0.8587, 0.1604, 0.9635], ["O", 0.6657, 0.3544, 0.6478], ["Al", 0.0112, 0.5175, 0.8208], ["O", 0.5132, 0.5287, 0.9631], ["Al", 0.8383, 0.4923, 0.6713], ["Al", 0.9349, 0.4984, 0.8848], ["O", 0.0071, 0.9983, 0.9623], ["N", 0.7513, 0.0427, 0.7019], ["O", 0.8144, 0.5637, 0.8985], ["N", 0.4137, 0.6576, 0.8561], ["N", 0.4481, 0.1566, 0.8115], ["O", 0.7738, 0.3618, 0.864], ["N", 0.3267, 0.6481, 0.6507], ["Al", 0.4714, 0.167, 0.7334], ["O", 0.013, 0.2978, 0.7454]]}, "definitions": "The barrier for holes is the channel's valence edge less the insulator's, and that for electrons is the insulator's conduction edge less the channel's. By our own rule, the glass's valence edge passes over one filled level for every 20 anions, which in oxides usually puts it 0.2 to 0.7 eV under the highest, and with nitrogen can put it further. Its conduction edge passes over up to as many empty levels that are spread over fewer than ten atoms.", "run_times": ["r²SCAN and HSE06 on the channel's crystal (8 atoms): 8 s on 16 vCPUs (Intel Xeon).", "melt, quench and vibrations of the glass with PET-MAD, 6 runs (130 atoms): 1,934 to 3,005 s each on 4 vCPUs (AMD EPYC).", "r²SCAN relaxation of the glass in the DFT code, 6 runs (130 atoms): 76 to 394 s each on 16 vCPUs (AMD EPYC, Intel Xeon).", "levels of the glass in the DFT code, once with HSE06 and twice with dielectric-dependent PBE0, 6 runs (130 atoms): 138 to 437 s each on 16 vCPUs (AMD EPYC, Intel Xeon).", "melt and quench of the insulator on the channel with PET-MAD, 10 runs (297 atoms): 1,316 to 2,734 s each on 16 vCPUs (AMD EPYC).", "r²SCAN relaxation of the stack in the DFT code, 10 runs (393 atoms): 137 to 563 s each on 16 vCPUs (AMD EPYC, Intel Xeon)."]}